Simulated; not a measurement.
{"formula": "PdSi", "space_group": "Pnma", "property": "optical response and colour of a metal", "method": {"name": "r²SCAN", "program": "dft", "known_error": "In our tests on 21 metals, its reflectance near 633 nm missed the measured one by 4 percentage points in the median, but by 19 to 28 in copper, TiN and AuAl₂, and in an earlier test by 38 in VN."}, "notes": ["The spectrum is that of independent particles, without local fields or spin–orbit coupling. The free electrons' damping isn't calculated, but taken as 0.1 eV. The transitions between bands are smeared by 0.1 eV, and their lifetimes, which would smooth peaks and dips, are left out.", "A reflectance is a flat surface's at normal incidence, and the colour is that of its mirror reflection in daylight. They and ε are means over polarisations. The film is free-standing and has that mean ε, and the sunlight is AM1.5G. The sphere is far smaller than the wavelength, and a value for a range is a mean over photon energy.", "The lowest plasmon is taken as the first energy at which ε₁ rises through zero with an ε₂ under 2, or under 5 if that zero is sharp. The strongest peak of energy loss can lie far higher. Over 8 eV ε₁ often grazes zero, so the plasmon can be many eV wide, and another zero could have counted. Its energy hasn't been tested against measurement."], "structure": {"cell": {"a": 5.582, "b": 3.45, "c": 6.132}, "sites": [["Pd", "4c", 0.0029, 0.25, 0.1912], ["Si", "4c", 0.1761, 0.25, 0.5723]], "relaxed_in": "r²SCAN", "starting_structure": "a measured one from the Crystallography Open Database"}, "values": {"unscreened_plasma_energy_of_free_electrons_eV": 5.46, "least_unscreened_plasma_energy_over_polarisations_eV": 4.94, "polarisation_of_plasmon_and_onset": "along a", "lowest_plasmon_eV": 19.69, "interband_onset_eV": null, "reflectance_percent": {"450 nm": 50, "550 nm": 48, "633 nm": 47, "650 nm": 46}, "permittivity_at_633_nm": {"ε1": 6.6, "ε2": 18}, "interband_ε2": {"0.5 eV": 35, "0.75 eV": 19, "1 eV": 16, "1.25 eV": 12, "1.5 eV": 12, "2 eV": 18, "3 eV": 15, "5 eV": 9.6}, "colour_CIELAB": {"L*": 75, "a*": 0, "b*": -2, "C*": 2}, "sunlight_absorbed_by_an_opaque_piece_percent": 45, "daylight_through_a_10_nm_film_percent": 25, "width_of_hyperbolic_range_eV": 0.0, "absorption_of_a_small_sphere_in_water_um2_per_um3": {"400 to 700 nm": 14, "700 to 1350 nm": 8.3}, "mean_interband_ε2_from_800_to_2500_nm": 18}, "ground_state": {"method": "r²SCAN", "program": "dft", "energy_above_hull_meV_per_atom": 2, "magnetic_order": "none"}, "notes_on_the_results": {"notes": ["The free electrons' plasma energy is 5.46 eV (6.1 along a, 5.3 along b and 4.9 along c). The plasmon is given for light polarised along a, where the crystal conducts best. That polarisation's ε₁ first rises through zero at 1.51 eV, but with an ε₂ of 11 that is too damped to count as a plasmon. The lowest zero that is sharp, or has little loss, is the plasmon at 19.69 eV.", "Up to 8 eV, the mean ε₂ of the transitions between bands has a local peak of 18 at 2.1 eV. For light polarised along a, the ε₂ of the transitions between bands is already over 1 at 0.3 eV, the lowest energy that is looked at, so no onset is given. A clear window, in which it stays under 1 just above the plasmon, is looked for only where the plasmon lies under 5 eV.", "At 633 nm, depending on the polarisation, it reflects 44% along a, 51% along b and 46% along c, a contrast of 8 points by the unrounded values.", "Between 0.5 and 5 eV, a small sphere of it in water absorbs with its most prominent peak at 1.37 eV, where its cross-section for each volume is 11 μm² per μm³ and ε is −4.3 + 11i for the polarisation that absorbs most. By 5 eV that cross-section has risen further, to 53. The sphere's plasmon needs ε₁ near −3.5 and a small ε₂.", "From 3.21 eV to 4.98 eV, ε₁ is negative for one polarisation and positive for another, and that is the widest of several such stretches. But to count as hyperbolic it has to be larger in size than ε₂ in both, and no such range is 0.05 eV wide. Within that stretch it comes nearest at 4.07 eV, where ε is 0.29 + 9.5i along a, −2.1 + 9.5i along b and 2.1 + 9.6i along c."]}, "run_times": {"this_property": ["r²SCAN single point with independent-particle optics (8 atoms, 540 k-points, 57 empty bands): 37 min on 4 vCPUs (AMD EPYC)."]}}